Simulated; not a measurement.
{"formula": "La2NiRuO6", "space_group": "P2_1/c", "property": "surface energy and band edges", "of": {"face": "(1 1 1)", "termination": "4 O, with O at 0.65 Å beneath it as cut"}, "method": {"name": "r²SCAN on a slab", "program": "dft", "known_error": "Magnets with a gap are untested, and on ten faces of other crystals ionisation energies were on average 0.8 eV too low in r²SCAN and 0.4 eV off in HSE06, and up to 1.7 and 1.1 too low."}, "notes": ["Those differ slightly, which adds to the error of any difference between the runs, and can by itself fail a check.", "The slab was started in the crystal's magnetic order, and no other was tried at the face.", "The moments are sizes, for each element's outermost atoms, however deep those lie. Each is within a sphere whose radius is about 0.4 of its atom's shortest bond, so a change in that bond at the face changes the value by that alone.", "The cut breaks 15.9 La–O (2.42 to 3.16 Å), 4.6 Ni–O (2.06 Å) and 4.6 Ru–O (2.00 Å) bonds per nm², besides 4.6 La–O (3.23 Å) contacts, for the two new faces together.", "The slab's atoms weren't shaken in DFT, so any distortion that orders the orbitals at the face may have been missed. In our tests with a U on six faces whose ions have a choice of orbitals, shaking lowered two surface energies, by 12 and 23%.", "The slab is bare and stoichiometric. A learned potential (PET-OMat) chose its cut and starting positions, from which r²SCAN relaxed it, with its middle held. A reconstruction may have been missed.", "The remaining notes are on the crystal's structure and ground state.", "r²SCAN can choose the wrong magnetic order, or give one to a crystal that really has none."], "caution": "Some of these results are doubtful; see the notes after them.", "values": {"surface_energy_J_per_m2": 1.31, "ionisation_energy_eV": 4.51, "electron_affinity_eV": 4.28, "gap_at_face_eV": 0.22, "tensile_surface_stress_averaged_over_directions_N_per_m": 1.2, "outer_atoms_move_out_from_slab_middle_A": {"O": {"least": -0.3, "greatest": -0.06}}, "moment_within_spheres_of_topmost_atoms_μB": {"Ni": 1.51, "Ru": 0.97}, "their_moment_within_spheres_in_the_crystal_μB": {"Ni": 1.57, "Ru": 1.07}}, "structure": {"cell": {"a": 5.589, "b": 5.574, "c": 9.643, "beta": 125.31}, "sites": [["La", "4e", 0.2592, 0.0515, 0.7509], ["Ni", "2a", 0, 0, 0], ["Ru", "2d", 0.5, 0, 0.5], ["O", "4e", 0.1685, 0.0069, 0.2526], ["O", "4e", 0.2488, 0.7002, 0.041], ["O", "4e", 0.3428, 0.2109, 0.0477]], "relaxed_in": "r²SCAN", "starting_structure": "a measured one from the Crystallography Open Database", "slab": {"atoms": 120, "thickness_A": 16.7, "surface_cell": {"a": 7.89, "b": 11.14, "gamma": 89.9}}}, "ground_state": {"method": "r²SCAN", "program": "dft", "energy_above_hull_meV_per_atom": 0, "magnetic_order": "ferrimagnetic"}, "notes_on_the_results": {"notes": ["A calculation of the band edges in HSE06 failed.", "In r²SCAN+U (U = 2.4 eV on Ni) the crystal has a gap of 0.26 eV. Here it's relaxed and cut without the U, which our slabs keep only for closed shells, or for magnets with a clear gap. The slab's d or f electrons may still have settled in other orbitals than the crystal's, which isn't checked directly.", "Another cut of this face, which the learned potential puts about as low or lower, wasn't calculated to the end or failed a check.", "The remaining notes are on the crystal's structure and ground state.", "Against the structure on which the magnetic orders were first compared, the lowest one's relaxation strains the crystal by up to 1.1% and shifts atoms by up to 0.08 Å.", "Without a U, the gap in r²SCAN of a compound with moments on an open d shell can be several times too narrow.", "The ground state leaves out spin–orbit coupling, which is strong on Ru, and can change or remove the moments, and with them the order and any gap."]}, "run_times": {"this_property": ["The learned potential PET-OMat, first guess at the structure, which DFT may not use (20 atoms): 7 s on 4 vCPUs (AMD EPYC).", "The learned potential PET-OMat, screening and relaxations of candidate slabs, 3 runs (at most 96 atoms): from 84 s (1 face) to 4.0 min (14 faces) on 16 vCPUs, summing to 7.2 min.", "r²SCAN relaxation in a fixed cell, 8 runs (spin-polarised, cell with vacuum): from 1.9 min (40 atoms, 12 k-points, 9 steps) to 4.3 min (120 atoms, 6 k-points, 7 steps) on 16 vCPUs (AMD EPYC), summing to 25 min.", "r²SCAN single point, 17 runs (spin-polarised): from 28 s (40 atoms, 9 k-points, cell with vacuum) to 6.8 min (60 atoms, 36 k-points, cell with vacuum) on 16 vCPUs (AMD EPYC), summing to 42 min.", "r²SCAN single point with band energies, 5 runs (spin-polarised): from 12 s (20 atoms, 72 k-points, bands at 1 k-point) to 9.6 min (120 atoms, 12 k-points, bands at 17 k-points, cell with vacuum) on 16 vCPUs (AMD EPYC), summing to 29 min.", "r²SCAN single point with band energies (20 atoms, 36 k-points, bands at 1 k-point, spin-polarised): 23 s on 4 vCPUs (AMD EPYC).", "HSE06 single point with band energies (20 atoms, 36 k-points, bands at 2 k-points, spin-polarised): 2.1 min on 16 vCPUs (AMD EPYC).", "HSE06 single point, unfinished, 2 runs (80 atoms, 6 k-points, spin-polarised, cell with vacuum): 5.0 h each on 32 vCPUs (AMD EPYC).", "r²SCAN single point (60 atoms, 100 k-points, spin-polarised, cell with vacuum): 2.1 h on 16 vCPUs (AMD EPYC).", "HSE06 single point, 2 runs (40 atoms, 9 k-points, spin-polarised, cell with vacuum): 44 to 84 min each on 16 vCPUs (AMD EPYC).", "Together these used 416 vCPU-hours.", "These runs were for 4 cuts of its faces together."]}}